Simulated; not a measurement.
{"formula": "Sc6TeO12", "space_group": "R-3", "property": "band gap under pressure", "method": {"name": "r²SCAN, from cells of slightly less and more volume with the shape and atoms relaxed, at 0 K", "program": "dft", "known_error": "In our tests of r²SCAN on nine mostly stiff crystals without moments, the gap's dE/d ln V was on average 1.0 eV from the measured one and its dE/dP 7 meV per GPa, though a soft crystal's error per GPa can be many times that."}, "notes": ["The slopes leave out spin–orbit coupling, which can change them.", "The remaining notes are on the crystal's structure and ground state.", "The gap in r²SCAN is typically 20 to 30% too narrow, by our tests."], "values": {"gap_slope_with_pressure_meV_per_GPa": 30.9, "gap_slope_with_log_volume_eV": -5.51, "least_direct_gap_slope_with_log_volume_eV": -5.52, "hydrostatic_bulk_modulus_GPa": 178}, "structure": {"cell": {"a": 9.253, "c": 8.736}, "sites": [["Sc", "18f", 0.0341, 0.249, 0.64], ["Te", "3a", 0, 0, 0], ["O", "18f", 0.0252, 0.2182, 0.3959], ["O", "18f", 0.0286, 0.1881, 0.8821]], "relaxed_in": "r²SCAN", "starting_structure": "a calculated one from the Materials Cloud three-dimensional crystals database, as copied in the data set Massive Atomic Diversity"}, "ground_state": {"method": "r²SCAN", "program": "dft", "energy_above_hull_meV_per_atom": 0, "band_gap_eV": 4.31, "band_gap_with_spin_orbit_eV": 4.32, "magnetic_order": "none"}, "notes_on_the_results": {"notes": ["With 2% less and more volume (steps of 0.02 in ln V), and the shape and atoms relaxed, the pressure changes by +3.72 and −3.41 GPa, which is a bulk modulus of 178 GPa. Each 1% of volume changes a by 0.34% and c by 0.32%.", "The r²SCAN gap changes by +113 meV when squeezed and by −108 meV when stretched, so dE/d ln V is −5.51 eV and dE/dP is 30.9 meV per GPa.", "The gap stays direct, so the least direct gap has nearly the same slope."]}, "run_times": {"this_property": ["r²SCAN relaxation in a fixed cell, 5 runs (19 atoms, 160 k-points): from 8 s (1 step) to 54 s (6 steps) on 16 vCPUs, summing to 2.0 min.", "r²SCAN single point with band energies, 3 runs (19 atoms, 54 k-points): from 13 s (bands at 40 k-points) to 13 s (bands at 39 k-points) on 4 vCPUs (AMD EPYC), summing to 39 s.", "Together these used 35 vCPU-minutes."]}}